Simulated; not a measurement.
{"material": "β-AlIn₀.₂₅Ga₀.₇₅O₃/β-Al₁.₅In₀.₅O₃ on β-Ga₂O₃(001)", "family": "junctions of β-Ga₂O₃'s alloys", "design": {"substrate": "beta-Ga2O3", "face": "001", "first": "beta-AlIn0.25Ga0.75O3", "second": "beta-Al1.5In0.5O3"}, "junction": "β-AlIn₀.₂₅Ga₀.₇₅O₃/β-Al₁.₅In₀.₅O₃ on β-Ga₂O₃(001)", "structure": "β-gallia", "substrate": "β-Ga₂O₃", "face": "(001)", "method": {"program": "dft", "version": "0.2.0 for most permittivities and relaxations of superlattices", "settings": "PAW at 520 eV. Each layer is relaxed in r²SCAN as a strained bulk crystal. Its band edges are those of a dielectric-dependent hybrid, which is PBE0 with its share of exact exchange set once to the inverse of the layer's electronic permittivity in r²SCAN. r²SCAN adds the shifts from a finer k-mesh and from spin–orbit coupling. The potentials at the atoms of an r²SCAN superlattice line up the two layers, whose middles are held while the interfaces relax, and the barriers are the mean of its two interfaces'."}, "check_against_measurements": {"summary": "The barrier for electrons was compared with 10 measured junctions of β-(Al,Ga)₂O₃ on β-Ga₂O₃ (Bhuiyan et al., 2020, 2021 and 2023; Wakabayashi et al., 2018), each a valence offset from photoemission plus measured gaps, with up to 52% Al, which was rounded to eighths. Its mean error was 0.07 eV in a value and 0.12 eV in a change between two junctions, but nine of the ten come from one laboratory and are uncertain by 0.15 to 0.2 eV, and four are on (100), which isn't offered here since its calculated value depends by up to 0.2 eV on where the alloy's cell is cut. The barrier for holes, on which the type of alignment rests, failed its check, and the face's effect, alloys with In or more Al, other substrates and the gaps are unchecked.", "properties": {"barrier for electrons": {"bar": "met", "least_change_taken_as_resolved": "0.2 eV"}}, "failed": {"barrier for holes": "an error in a change of 0.133 eV, against a bar of 0.06 and 0.125 for predicting no change"}}, "warnings": "An alloy is one small ordered cell, the interfaces are undoped, and the atoms don't vibrate. Whether a layer could be grown, or would relax its strain, separate or take another structure, is untested.", "definitions": "The barrier for electrons is the second layer's conduction edge less the first's, and that for holes is the first's valence edge less the second's. Of the four methods, the last is the result, and the only one that the check against measurements speaks of. The substrate only sets the lattice in the plane. Strain is positive under tension, against a lattice that in an alloy is interpolated linearly between calculated ones.", "barriers_from_the_first_layer_into_the_second_eV": {"r²SCAN": {"electrons": 0.243, "holes": 0.02}, "HSE06": {"electrons": 0.187, "holes": 0.035}, "dielectric-dependent hybrid": {"electrons": 0.243, "holes": 0.157}, "that hybrid with spin–orbit coupling": {"electrons": 0.243, "holes": 0.158}}, "calculated_alignment": "straddling (type I)", "layers": [{"material": "β-AlIn₀.₂₅Ga₀.₇₅O₃", "is_an_ordered_model_of_an_alloy": true, "strains_along_the_cell_vectors_in_the_plane_percent": [0.34, 0.6], "principal_strains_in_the_plane_percent": [0.34, 0.6], "strain_along_the_growth_percent": 0.02, "mean_bonds_A": {"In–O": 2.133, "Al–O": 1.958, "Ga–O in tetrahedra": 1.843, "Al–O in tetrahedra": 1.798}, "electronic_permittivity_r2scan": 3.4, "share_of_exact_exchange": 0.294, "orbitals_of_the_edges_r2scan": {"valence": {"O 2p": 0.98, "Al 3p": 0.007}, "conduction": {"O 2s": 0.285, "O 2p": 0.09, "In 5s": 0.163, "Al 3s": 0.141, "Al 3p": 0.008, "Ga 4s": 0.298, "Ga 4p": 0.011}}, "gap_eV": {"r²SCAN": 3.428, "HSE06": 4.528, "dielectric-dependent hybrid": 5.705, "that hybrid with spin–orbit coupling": 5.706}, "structure_before_relaxing_A": {"symbols": ["O", "O", "O", "O", "O", "O", "O", "O", "O", "O", "O", "O", "In", "Al", "Al", "Al", "Ga", "Ga", "Al", "Ga"], "cell": [[12.254, 0.0, 0.0], [0.0, 3.039, 0.0], [-1.336968, 0.0, 5.59338]], "positions": [[1.874844, 0.0, 0.615272], [8.001844, 1.5195, 0.615272], [5.734383, 0.0, 1.437499], [11.861383, 1.5195, 1.437499], [9.549803, 0.0, 2.444307], [3.422803, 1.5195, 2.444307], [1.367229, 0.0, 3.149073], [7.494229, 1.5195, 3.149073], [5.182649, 0.0, 4.155881], [-0.944351, 1.5195, 4.155881], [9.042189, 0.0, 4.978108], [2.915189, 1.5195, 4.978108], [7.667832, 0.0, 1.756321], [1.540832, 1.5195, 1.756321], [3.2492, 0.0, 3.837059], [9.3762, 1.5195, 3.837059], [10.877062, 0.0, 1.146643], [4.750062, 1.5195, 1.146643], [0.039971, 0.0, 4.446737], [6.166971, 1.5195, 4.446737]]}, "structure_after_relaxing_A": {"symbols": ["O", "O", "O", "O", "O", "O", "O", "O", "O", "O", "O", "O", "In", "Al", "Al", "Al", "Ga", "Ga", "Al", "Ga"], "cell": [[12.254, 0.0, 0.0], [0.0, 3.039, 0.0], [-1.364949, 0.0, 5.610081]], "positions": [[1.808498, -0.0, 0.628786], [8.062343, 1.5195, 0.449334], [5.549561, -0.0, 1.362274], [11.947507, 1.5195, 1.499186], [9.696151, 0.0, 2.585628], [3.280902, 1.5195, 2.424053], [1.323047, 0.0, 3.18944], [7.573299, 1.5195, 3.324732], [5.024516, -0.0, 4.069079], [-0.863405, 1.5195, 4.240755], [9.226523, 0.0, 5.025425], [2.862748, 1.5195, 4.87673], [7.638249, 0.0, 1.789975], [1.497318, 1.5195, 1.775201], [3.146693, -0.0, 3.775803], [9.518249, 1.5195, 3.940424], [10.962778, 0.0, 1.209704], [4.560735, 1.5195, 1.061605], [0.041954, 0.0, 4.493204], [6.032838, 1.5195, 4.379474]]}}, {"material": "β-Al₁.₅In₀.₅O₃", "is_an_ordered_model_of_an_alloy": true, "strains_along_the_cell_vectors_in_the_plane_percent": [-0.24, 0.13], "principal_strains_in_the_plane_percent": [-0.24, 0.13], "strain_along_the_growth_percent": 0.71, "mean_bonds_A": {"In–O": 2.14, "Al–O": 1.969, "Al–O in tetrahedra": 1.774}, "electronic_permittivity_r2scan": 3.22, "share_of_exact_exchange": 0.311, "orbitals_of_the_edges_r2scan": {"valence": {"O 2p": 0.969, "Al 3p": 0.02}, "conduction": {"O 2s": 0.283, "O 2p": 0.092, "In 5s": 0.323, "In 5p": 0.02, "Al 3s": 0.275, "Al 3p": 0.008}}, "gap_eV": {"r²SCAN": 3.691, "HSE06": 4.75, "dielectric-dependent hybrid": 6.106, "that hybrid with spin–orbit coupling": 6.107}, "structure_before_relaxing_A": {"symbols": ["O", "O", "O", "O", "O", "O", "O", "O", "O", "O", "O", "O", "In", "Al", "In", "Al", "Al", "Al", "Al", "Al"], "cell": [[12.254, 0.0, 0.0], [0.0, 3.039, 0.0], [-1.300396, 0.0, 5.625467]], "positions": [[1.878866, 0.0, 0.618801], [8.005866, 1.5195, 0.618801], [5.743782, 0.0, 1.445745], [11.870782, 1.5195, 1.445745], [9.565785, 0.0, 2.458329], [3.438785, 1.5195, 2.458329], [1.387819, 0.0, 3.167138], [7.514819, 1.5195, 3.167138], [5.209822, 0.0, 4.179722], [-0.917178, 1.5195, 4.179722], [9.074737, 0.0, 5.006666], [2.947737, 1.5195, 5.006666], [7.679316, 0.0, 1.766397], [1.552316, 1.5195, 1.766397], [3.274288, 0.0, 3.859071], [9.401288, 1.5195, 3.859071], [10.884559, 0.0, 1.153221], [4.757559, 1.5195, 1.153221], [0.069045, 0.0, 4.472247], [6.196045, 1.5195, 4.472247]]}, "structure_after_relaxing_A": {"symbols": ["O", "O", "O", "O", "O", "O", "O", "O", "O", "O", "O", "O", "In", "Al", "In", "Al", "Al", "Al", "Al", "Al"], "cell": [[12.254, 0.0, 0.0], [0.0, 3.039, 0.0], [-1.246663, 0.0, 5.663421]], "positions": [[1.683482, 0.0, 0.548775], [8.047202, 1.5195, 0.525741], [5.556255, 0.0, 1.445821], [11.84022, 1.5195, 1.429477], [9.773254, 0.0, 2.567718], [3.308078, 1.5195, 2.236022], [1.234083, 0.0, 3.095703], [7.699259, 1.5195, 3.427398], [5.451082, 0.0, 4.217599], [-0.832883, 1.5195, 4.233943], [9.323855, 0.0, 5.114646], [2.960135, 1.5195, 5.13768], [7.696657, 0.0, 1.880711], [1.418769, 1.5195, 1.678308], [3.31068, 0.0, 3.78271], [9.588568, 1.5195, 3.985113], [10.962471, 0.0, 1.193935], [4.691113, 1.5195, 1.126756], [0.044866, 0.0, 4.469486], [6.316225, 1.5195, 4.536665]]}}], "superlattice": {"thicknesses_A": {"β-Al₁.₅In₀.₅O₃": 14.2, "β-AlIn₀.₂₅Ga₀.₇₅O₃": 14.0}, "atoms_held": [1, 4, 7, 10, 13, 16, 19, 21, 23, 25, 26, 28, 31, 34, 37, 39, 41, 44, 46, 48, 51, 53, 54, 56, 58, 60, 63, 66, 69, 72, 75, 78, 80, 82, 85, 88, 91, 93, 95, 98], "structure_before_relaxing_A": {"symbols": ["O", "O", "O", "O", "O", "O", "O", "O", "O", "O", "O", "O", "O", "O", "O", "O", "O", "O", "O", "O", "O", "O", "O", "O", "O", "O", "O", "O", "O", "O", "In", "In", "In", "Al", "Al", "Al", "In", "In", "Al", "Al", "Al", "Al", "Al", "Al", "Al", "Al", "Al", "Al", "Al", "Al", "O", "O", "O", "O", "O", "O", "O", "O", "O", "O", "O", "O", "O", "O", "O", "O", "O", "O", "O", "O", "O", "O", "O", "O", "O", "O", "O", "O", "O", "O", "In", "In", "Al", "Al", "Al", "Al", "Al", "Al", "Al", "Al", "Ga", "Ga", "Ga", "Ga", "Al", "Al", "Al", "Ga", "Ga", "Ga"], "cell": [[12.254, 0.0, 0.0], [0.0, 3.039, 0.0], [5.72497, 0.0, 28.183755]], "positions": [[1.683482, 0.0, 0.548775], [12.690819, 0.0, 6.212196], [11.444156, 0.0, 11.875617], [8.047202, 1.5195, 0.525741], [6.800539, 1.5195, 6.189162], [5.553876, 1.5195, 11.852583], [5.556255, 0.0, 1.445821], [4.309592, 0.0, 7.109242], [3.062929, 0.0, 12.772663], [11.84022, 1.5195, 1.429477], [10.593557, 1.5195, 7.092898], [9.346894, 1.5195, 12.756319], [9.773254, 0.0, 2.567718], [8.526591, 0.0, 8.231139], [7.279928, 0.0, 13.89456], [3.308078, 1.5195, 2.236022], [2.061415, 1.5195, 7.899443], [13.068752, 1.5195, 13.562864], [1.234083, 0.0, 3.095703], [12.24142, 0.0, 8.759124], [7.699259, 1.5195, 3.427398], [6.452596, 1.5195, 9.090819], [5.451082, 0.0, 4.217599], [4.204419, 0.0, 9.88102], [11.421117, 1.5195, 4.233943], [10.174454, 1.5195, 9.897364], [9.323855, 0.0, 5.114646], [8.077192, 0.0, 10.778067], [2.960135, 1.5195, 5.13768], [13.967472, 1.5195, 10.801101], [7.696657, 0.0, 1.880711], [6.449994, 0.0, 7.544132], [5.203331, 0.0, 13.207553], [1.418769, 1.5195, 1.678308], [12.426106, 1.5195, 7.341729], [11.179443, 1.5195, 13.00515], [3.31068, 0.0, 3.78271], [2.064017, 0.0, 9.446131], [9.588568, 1.5195, 3.985113], [8.341905, 1.5195, 9.648534], [10.962471, 0.0, 1.193935], [9.715808, 0.0, 6.857356], [8.469145, 0.0, 12.520777], [4.691113, 1.5195, 1.126756], [3.44445, 1.5195, 6.790177], [14.451787, 1.5195, 12.453598], [12.298866, 0.0, 4.469486], [11.052203, 0.0, 10.132907], [6.316225, 1.5195, 4.536665], [5.069562, 1.5195, 10.200086], [10.263366, 0.0, 17.592379], [8.898417, 0.0, 23.20246], [4.263211, 1.5195, 17.412927], [15.152262, 1.5195, 23.023008], [14.004429, 0.0, 18.325867], [12.63948, 0.0, 23.935948], [8.148375, 1.5195, 18.462779], [6.783426, 1.5195, 24.07286], [5.897019, 0.0, 19.549221], [16.78607, 0.0, 25.159302], [11.73577, 1.5195, 19.387646], [10.370821, 1.5195, 24.997727], [11.142864, 0.0, 14.542952], [9.777915, 0.0, 20.153033], [8.412966, 0.0, 25.763114], [5.139116, 1.5195, 14.678244], [16.028167, 1.5195, 20.288325], [14.663218, 1.5195, 25.898406], [14.844333, 0.0, 15.422591], [13.479384, 0.0, 21.032672], [12.114435, 0.0, 26.642753], [8.956412, 1.5195, 15.594267], [7.591463, 1.5195, 21.204348], [6.226514, 1.5195, 26.814429], [6.79234, 0.0, 16.378937], [5.427391, 0.0, 21.989018], [16.316442, 0.0, 27.599099], [12.682565, 1.5195, 16.230242], [11.317616, 1.5195, 21.840323], [9.952667, 1.5195, 27.450404], [3.839117, 0.0, 18.753568], [14.728168, 0.0, 24.363649], [9.952186, 1.5195, 18.738794], [8.587237, 1.5195, 24.348875], [12.96651, 0.0, 15.129315], [11.601561, 0.0, 20.739396], [10.236612, 0.0, 26.349477], [7.084066, 1.5195, 15.293936], [5.719117, 1.5195, 20.904017], [16.608168, 1.5195, 26.514098], [7.163646, 0.0, 18.173297], [5.798697, 0.0, 23.783378], [13.015603, 1.5195, 18.025198], [11.650654, 1.5195, 23.635279], [9.861771, 0.0, 15.846716], [8.496822, 0.0, 21.456797], [7.131873, 0.0, 27.066878], [3.598655, 1.5195, 15.732986], [14.487706, 1.5195, 21.343067], [13.122757, 1.5195, 26.953148]]}, "structure_after_relaxing_A": {"symbols": ["O", "O", "O", "O", "O", "O", "O", "O", "O", "O", "O", "O", "O", "O", "O", "O", "O", "O", "O", "O", "O", "O", "O", "O", "O", "O", "O", "O", "O", "O", "In", "In", "In", "Al", "Al", "Al", "In", "In", "Al", "Al", "Al", "Al", "Al", "Al", "Al", "Al", "Al", "Al", "Al", "Al", "O", "O", "O", "O", "O", "O", "O", "O", "O", "O", "O", "O", "O", "O", "O", "O", "O", "O", "O", "O", "O", "O", "O", "O", "O", "O", "O", "O", "O", "O", "In", "In", "Al", "Al", "Al", "Al", "Al", "Al", "Al", "Al", "Ga", "Ga", "Ga", "Ga", "Al", "Al", "Al", "Ga", "Ga", "Ga"], "cell": [[12.254, 0.0, 0.0], [0.0, 3.039, 0.0], [5.72497, 0.0, 28.183755]], "positions": [[1.71996, 0.0, 0.579889], [12.690819, 0.0, 6.212196], [11.46919, 0.0, 11.907983], [7.989899, 1.5195, 0.497427], [6.800539, 1.5195, 6.189162], [5.588595, 1.5195, 11.826167], [5.514056, 0.0, 1.376045], [4.309592, 0.0, 7.109242], [3.03112, 0.0, 12.73608], [11.856385, 1.5195, 1.446629], [10.593557, 1.5195, 7.092898], [9.382206, 1.5195, 12.799549], [9.755656, 0.0, 2.559687], [8.526591, 0.0, 8.231139], [7.274556, 0.0, 13.876686], [3.31953, 1.5195, 2.208546], [2.061415, 1.5195, 7.899443], [13.06703, 1.5195, 13.712964], [1.245384, 0.0, 3.107577], [12.24142, 0.0, 8.759124], [7.690178, 1.5195, 3.41328], [6.452596, 1.5195, 9.090819], [5.457667, 0.0, 4.2077], [4.204419, 0.0, 9.88102], [11.417501, 1.5195, 4.226232], [10.174454, 1.5195, 9.897364], [9.323855, 0.0, 5.114646], [8.098426, 0.0, 10.787917], [2.960135, 1.5195, 5.13768], [13.927899, 1.5195, 10.81535], [7.659468, 0.0, 1.858849], [6.449994, 0.0, 7.544132], [5.167157, 0.0, 13.155637], [1.434079, 1.5195, 1.70426], [12.426106, 1.5195, 7.341729], [11.228104, 1.5195, 13.054139], [3.330131, 0.0, 3.768944], [2.064017, 0.0, 9.446131], [9.578448, 1.5195, 3.978237], [8.341905, 1.5195, 9.648534], [10.972645, 0.0, 1.219165], [9.715808, 0.0, 6.857356], [8.496884, 0.0, 12.525928], [4.657742, 1.5195, 1.016788], [3.44445, 1.5195, 6.790177], [14.386295, 1.5195, 12.494951], [12.298866, 0.0, 4.469486], [11.063181, 0.0, 10.14941], [6.316225, 1.5195, 4.536665], [5.066214, 1.5195, 10.190644], [10.261459, 0.0, 17.58429], [8.898417, 0.0, 23.20246], [4.25387, 1.5195, 17.408252], [15.152262, 1.5195, 23.023008], [14.004429, 0.0, 18.325867], [12.643787, 0.0, 23.933975], [8.148375, 1.5195, 18.462779], [6.790069, 1.5195, 24.067509], [5.897019, 0.0, 19.549221], [16.776571, 0.0, 25.164193], [11.73577, 1.5195, 19.387646], [10.372609, 1.5195, 25.001678], [11.10097, 0.0, 14.492407], [9.777915, 0.0, 20.153033], [8.421966, 0.0, 25.775993], [5.115476, 1.5195, 14.677554], [16.028167, 1.5195, 20.288325], [14.666803, 1.5195, 25.926035], [14.812372, 0.0, 15.417482], [13.479384, 0.0, 21.032672], [12.127294, 0.0, 26.637946], [8.956268, 1.5195, 15.581718], [7.591463, 1.5195, 21.204348], [6.200345, 1.5195, 26.769758], [6.803667, 0.0, 16.350704], [5.427391, 0.0, 21.989018], [16.319387, 0.0, 27.663887], [12.651892, 1.5195, 16.203396], [11.317616, 1.5195, 21.840323], [10.019525, 1.5195, 27.489648], [3.839117, 0.0, 18.753568], [14.73467, 0.0, 24.371955], [9.952186, 1.5195, 18.738794], [8.594289, 1.5195, 24.347062], [12.921275, 0.0, 15.083768], [11.601561, 0.0, 20.739396], [10.246577, 0.0, 26.363267], [7.096662, 1.5195, 15.252478], [5.719117, 1.5195, 20.904017], [16.583864, 1.5195, 26.553281], [7.161884, 0.0, 18.155131], [5.798697, 0.0, 23.783378], [13.009049, 1.5195, 18.005898], [11.650654, 1.5195, 23.635279], [9.85454, 0.0, 15.835736], [8.496822, 0.0, 21.456797], [7.092221, 0.0, 27.024779], [3.571892, 1.5195, 15.737753], [14.487706, 1.5195, 21.343067], [13.12316, 1.5195, 26.972093]]}}, "run_times": ["r²SCAN relaxation of a strained layer in the DFT code, 2 runs (20 atoms): 19 to 57 s each on 16 vCPUs (AMD EPYC, Intel Xeon).", "r²SCAN bands and permittivity of a strained layer in the DFT code, 2 runs (20 atoms): 83 to 188 s each on 16 vCPUs (AMD EPYC, Intel Xeon).", "r²SCAN, HSE06, dielectric-dependent hybrid and spin–orbit levels of a strained layer in the DFT code, 2 runs (20 atoms): 45 to 96 s each on 16 vCPUs (AMD EPYC).", "r²SCAN relaxation of the superlattice (100 atoms): 59 s on 16 vCPUs (AMD EPYC)."]}